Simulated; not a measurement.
{"formula": "RuRh5Pd2", "space_group": "I4/mmm", "property": "orbital make-up of the electronic states", "method": {"name": "r²SCAN, with Löwdin's projections of the states", "program": "our DFT code", "known_error": "In our tests on 61 crystals, our DFT code and VASP agreed within 0.05 eV on a centre and 1 point on a share nine times in ten, but another choice of orbitals often changes a share by 10 to 60% of itself, and typically moves a centre by 0.1 eV, or by 0.3 for an early metal's d and 0.7 for a metal's p."}, "notes": ["Our DFT code projects the states on free atoms' orbitals, made orthogonal by Löwdin's method, and our own script averages over energy, so counts and shares are approximate.", "A shell's centre is the mean energy of the middle 80% of its filled states, over all its element's atoms, and its marks are the means around their 10% and 90% points. Its count includes its share of the bonds, so a formally empty shell has one too.", "Energies are from the Fermi level, and states are counted down to −12 eV. A shell may have gaps between its marks, so its centre is a mean and needn't be a level. Weight in a distant band can pull a mark far out, and the centre too.", "Densities of states are of both spins, and are converged to about 5%, except beside narrow peaks and in dips. Those at the Fermi level are averaged over about 0.1 eV, so beside a steep edge they take in its tail.", "The rest of the states lies in shells that aren't named, such as most elements' outer s, or in no orbital, as between the atoms. Most metals' empty p shells aren't projected on, so their neighbours' counts and shares take in part of that weight."], "values": {"filled_shells": {"Ru 4d": {"electrons_per_atom": 7.1, "centre_eV": -3.26, "lower_mark_eV": -5.7, "upper_mark_eV": -0.6}, "Rh 4d": {"electrons_per_atom": 8.1, "centre_eV": -3.03, "lower_mark_eV": -5.5, "upper_mark_eV": -0.7}, "Pd 4d": {"electrons_per_atom": 9.2, "centre_eV": -3.13, "lower_mark_eV": -5.2, "upper_mark_eV": -0.9}}, "states_at_the_fermi_level_per_eV_per_atom": 1.24, "mean_states_per_eV_per_atom_in_ranges_from_the_fermi_level": {"−1.5 to 0 eV": 1.29, "−0.3 to 0 eV": 1.25, "0 to 0.3 eV": 1.27, "0 to 1.5 eV": 0.99}, "shares_at_the_fermi_level_percent": {"Rh 4d": 58, "Pd 4d": 21, "Ru 4d": 16, "the rest": 5}, "states_at_the_fermi_level_per_eV_per_atom_of_its_element": {"Ru 4d": 1.57, "Rh 4d": 1.15, "Pd 4d": 1.04}}, "structure": {"cell": {"a": 3.818, "c": 15.358}, "sites": [["Ru", "2a", 0, 0, 0], ["Rh", "2b", 0, 0, 0.5], ["Rh", "8g", 0, 0.5, 0.1195], ["Pd", "4e", 0, 0, 0.2513]], "relaxed_in": "r²SCAN", "starting_structure": "a calculated one from the Alexandria database"}, "ground_state": {"method": "r²SCAN", "program": "our DFT code", "energy_above_hull_meV_per_atom": 45, "magnetic_order": "none"}, "notes_on_the_results": {"notes": ["Within 1.5 eV of the Fermi level the density of states, per eV and atom and averaged over about 0.1 eV, is highest (1.58) at +0.55 eV. Within 1.5 eV of the Fermi level it is lowest (0.26) at the upper end of that range."]}, "run_times": {"this_property": ["Our DFT code, r²SCAN single point with density of states (8 atoms, 10×10×10 k-mesh, 18×18×18 k-mesh for the density of states): 28 s on 16 vCPUs (AMD EPYC)."]}}